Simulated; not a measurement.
{"formula": "BaHI", "space_group": "P4/nmm", "property": "spin–orbit splittings at the band edges", "method": {"name": "r²SCAN with spin–orbit coupling", "program": "dft", "known_error": "In our tests on 11 semiconductors with no atom heavier than tellurium, r²SCAN's split-off energies were typically 5% under the measured ones (in Carrier and Wei, arXiv:cond-mat/0403409), while its gaps are usually too narrow, and its spin splittings have had only one test against measurement (Sakano et al., arXiv:1205.3005)."}, "notes": ["The bands, and so the gap, were made self-consistent with spin–orbit coupling, with no atom moved.", "The crystal has an inversion, which with time reversal keeps every level twofold, so no band's spins are split.", "The remaining notes are on the crystal's structure and ground state.", "The gap in r²SCAN+rVV10 is typically 20 to 30% too narrow, by our tests."], "structure": {"origin_choice": 2, "cell": {"a": 4.713, "c": 7.689}, "sites": [["Ba", "2c", 0.25, 0.25, 0.1731], ["H", "2a", 0.75, 0.25, 0], ["I", "2c", 0.25, 0.25, 0.6591]], "relaxed_in": "r²SCAN+rVV10", "starting_structure": "a measured one from the Crystallography Open Database"}, "values": {"r²SCAN_gap_without_the_coupling_eV": 3.1, "r²SCAN_gap_with_the_coupling_eV": 3.01, "valence_top_at": "Z", "conduction_bottom_at": "Z", "valence_spin_splitting_meV": 0, "valence_spin_splitting_coefficient_α_eV_Å": 0, "conduction_spin_splitting_meV": 0, "conduction_spin_splitting_coefficient_α_eV_Å": 0}, "ground_state": {"method": "r²SCAN+rVV10", "program": "dft", "energy_above_hull_meV_per_atom": 0, "magnetic_order": "none"}, "notes_on_the_results": {"notes": ["Without the coupling, the valence edge at Z has three levels within 1.07 eV. With it, the second pair of levels there lies 825 meV lower than the first, and the third 1.58 eV lower. The closest fit to one threefold level has a split-off energy of 912 meV. That doesn't count as a value, since levels so far apart may be unrelated, and fit by chance.", "Without the coupling, the conduction edge isn't a threefold level that lies clear of the other bands, so it gets no split-off energy."]}, "run_times": {"this_property": ["r²SCAN single point, 2 runs (6 atoms): 5 s (75 k-points) and 5 s (216 k-points) on 4 vCPUs (AMD EPYC).", "r²SCAN single point with band energies, 3 runs (6 atoms, 75 k-points): from 3 s (bands at 18 k-points) to 5 s (bands at 5 k-points) on 4 vCPUs (AMD EPYC), summing to 13 s.", "r²SCAN+SOC single point with band energies (6 atoms, 75 k-points, with a search for the band edges over many further k-points): 6 s on 16 vCPUs (AMD EPYC).", "Together these used 3.1 vCPU-minutes."]}}